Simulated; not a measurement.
{"formula": "Ba2SrY2Cu2PtO10", "space_group": "C2/m", "property": "electric field gradients and quadrupole couplings", "method": {"name": "r²SCAN+U (U = 3 eV on Cu)", "program": "dft", "known_error": "In our tests on 74 crystals, none a known magnet or with a U, 83 quadrupole couplings lay typically 10% from the measured ones, but small ones can be far off, and in four salts with nearly degenerate d orbitals Fe's Mössbauer splittings were mostly 1.6 to 3 times too large."}, "notes": ["The gradients are for atoms at rest. Vzz is the tensor's principal value of largest size. A coupling is the size of eQVzz/h, for the isotope's tabulated quadrupole moment Q (Stone, IAEA, INDC(NDS)-0833, 2021). A site's number counts its element's sites in the structure's order.", "Spin–orbit coupling is left out, which can move the gradients at and beside Pt. In our tests it moved some heavy elements' by next to nothing, and Bi's in Bi₂Se₃ by over half.", "The gradients are those of the magnetic state, whose order, uneven filling of the orbitals or slight distortion can give a site a gradient or an asymmetry that the structure's symmetry forbids. Where it makes a site's atoms differ, the largest is given. An NQR line leaves out the hyperfine field of that order, which would split it.", "The remaining notes are on the crystal's structure and ground state.", "In our tests on ten oxides and oxychlorides of divalent Cu, the gap in r²SCAN with a U missed measured ones by 0.4 eV on average, and was from 1.0 too narrow to 0.4 too wide.", "r²SCAN+U can choose the wrong magnetic order, or give one to a crystal that really has none.", "Where Cu is beyond divalent, the gap and the moments can be false: r²SCAN with a U gave both to LaCuO₃, whose films are paramagnetic metals (Wang et al., arXiv:2504.07369, 2025)."], "caution": "The crystal's structure or ground state is in some doubt; see the notes after the results.", "structure": {"cell": {"a": 12.445, "b": 5.74, "c": 7.333, "beta": 105.52}, "sites": [["Ba", "4i", 0.1499, 0, 0.5276], ["Sr", "2a", 0, 0, 0], ["Y", "4i", 0.3097, 0, 0.1254], ["Cu", "4i", 0.4138, 0, 0.8027], ["Pt", "2d", 0, 0.5, 0.5], ["O", "4i", 0.3335, 0, 0.4531], ["O", "8j", 0.0191, 0.2751, 0.7211], ["O", "8j", 0.1756, 0.2634, 0.1203]], "relaxed_in": "r²SCAN+U (U = 3 eV on Cu)", "starting_structure": "a calculated one from the Materials Project"}, "values": {"sites": {"Ba": {"Vzz_1e21_V_per_m2": 10.7, "asymmetry": 0.15, "isotope": "137Ba", "quadrupole_coupling_size_MHz": 60.9, "highest_NQR_line_MHz": 30.5}, "Sr": {"Vzz_1e21_V_per_m2": 5.24, "asymmetry": 0.73, "isotope": "87Sr", "quadrupole_coupling_size_MHz": 38.6, "highest_NQR_line_MHz": 6.16}, "Y": {"Vzz_1e21_V_per_m2": -5.69, "asymmetry": 0.76}, "Cu": {"Vzz_1e21_V_per_m2": -8.26, "asymmetry": 0.14, "Vzz_axis": "at 88° to its shortest bond (to O)", "isotope": "63Cu", "quadrupole_coupling_size_MHz": 43.9, "highest_NQR_line_MHz": 22.0}, "Pt": {"Vzz_1e21_V_per_m2": null}, "O1": {"Vzz_1e21_V_per_m2": 10.8, "asymmetry": 0.09, "isotope": "17O", "quadrupole_coupling_size_MHz": 6.71, "highest_NQR_line_MHz": 2.01}, "O2": {"Vzz_1e21_V_per_m2": 9.61, "asymmetry": 0.77, "isotope": "17O", "quadrupole_coupling_size_MHz": 5.95, "highest_NQR_line_MHz": 1.63}, "O3": {"Vzz_1e21_V_per_m2": 5.43, "asymmetry": 0.39, "isotope": "17O", "quadrupole_coupling_size_MHz": 3.36, "highest_NQR_line_MHz": 0.981}}}, "ground_state": {"method": "r²SCAN+U", "program": "dft", "energy_above_hull_meV_per_atom": 0, "magnetic_order": "antiferromagnetic"}, "notes_on_the_results": {"notes": ["In 10²¹ V/m², Vzz comes out as −14.1 (asymmetry 0.11) at Pt. That isn't given as a value, since it's what is left of large parts that cancel, on which our codes have disagreed.", "By Löwdin's projections, Cu's d orbitals hold 9.33 electrons, and dxy + dx²−y² − (dxz + dyz)/2 − dz² is −0.55, with z along the axis of Vzz. These counts move charge from anions to cations, so they compare only between sites with like neighbours, and to about 0.03 electron. A positive imbalance makes Vzz more positive, but uneven p orbitals, which aren't counted, often outweigh it.", "The remaining notes are on the crystal's structure and ground state.", "The electrons with a U may settle in several states, and this is the lowest that a search found in this cell."]}, "run_times": {"this_property": ["r²SCAN+U single point with electric field gradients (18 atoms, 180 k-points, spin-polarised): 49 s on 16 vCPUs (AMD EPYC).", "r²SCAN+U single point (18 atoms, 180 k-points, spin-polarised): 54 s on 16 vCPUs (AMD EPYC).", "Together these used 27 vCPU-minutes."]}}